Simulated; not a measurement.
{"material": "amorphous Ga₀.₆Al₀.₄O₁.₅ on 3C-SiC", "family": "amorphous insulators on silicon, germanium and other cubic channels", "design": {"channel": "3C-SiC", "host": "Ga", "guest": "Al", "share": 0.4, "nitrogen": 0}, "what": "one cell of amorphous Ga₀.₆Al₀.₄O₁.₅", "formula": "Al20Ga30O75", "method": "Quenched from the melt with the learned potential PET-MAD, which also gave the vibrations, and relaxed with its cell in r²SCAN (our DFT code). The gap with vibrations is from one snapshot, so its difference from the gap at rest is noisy. A gap is at Γ. It passes over one filled level for every 20 anions, and up to as many empty ones that are spread over fewer than ten atoms. The optical permittivity is from r²SCAN in VASP.", "check_against_measurements": {"summary": "This method failed its check, against internal photoemission from one group on 12 channels and photoemission from seven groups on silicon. Between channels, a change in the insulator's conduction edge over the channel's valence edge was 0.68 eV off (root mean square), where 0.5 was allowed and predicting no change gives 0.70. A change of insulator was 0.69 eV off for electrons, against 0.64, and 0.87 for holes, against 0.92. Without silica, both were about twice as far off as predicting no change. Against internal photoemission, the conduction edges of insulators other than silica lay 0.5 eV too low on silicon, on average, and 0.5 eV too high on germanium. Barriers for holes were 0.7 eV too high on average, and Al₂O₃'s and HfO₂'s on silicon 0.9 to 2.3 eV too high. Nine of the alloy channels weren't compared, SiGe among them. The channel's gap, which the barrier for electrons subtracts, is unchecked, as are the density, the permittivity and the bonds.", "properties": {}}, "caveats": ["By our own rule, a cell is partly crystallised if its cations' strongest Bragg peak is over half a perfect crystal's. Glassy ones have 0.15 to 0.4 of it, and some lie between.", "The hybrid's gaps of these glasses can miss those of real films by about 2 eV either way. Silica's is 9.9 eV against a measured 8.9 (Afanas'ev and Stesmans, 2000)."], "quench_ps": 14.1, "partly_crystallised": false, "density_g_cm3": 4.429, "optical_permittivity_zz": 3.179, "gap_ev": {"r2scan": 3.079, "hse06": 4.206, "dielectric_dependent_pbe0": 5.599, "dielectric_dependent_pbe0_with_vibrations": 5.281}, "cations": {"Al": {"anions_around": 4.6, "median_bond_angstrom": 1.83}, "Ga": {"anions_around": 4.6, "median_bond_angstrom": 1.888}}, "largest_force_left_ev_angstrom": 0.03, "structure_from_learned_potential": {"lattice_angstrom": [[11.338, 0.0, 0.0], [0.0, 11.338, 0.0], [0.0, 0.0, 11.338]], "sites_fractional": [["Al", 0.5254, 0.0227, 0.5603], ["O", 0.9913, 0.7122, 0.0841], ["O", 0.8706, 0.2029, 0.9892], ["O", 0.7757, 0.8294, 0.0666], ["Ga", 0.5852, 0.1295, 0.7872], ["Al", 0.1355, 0.8103, 0.8193], ["O", 0.7382, 0.1423, 0.8402], ["Ga", 0.8904, 0.8092, 0.9401], ["Ga", 0.4568, 0.3577, 0.7676], ["Ga", 0.9994, 0.5679, 0.9784], ["Ga", 0.4135, 0.1613, 0.2136], ["O", 0.0424, 0.1356, 0.3504], ["O", 0.8527, 0.2474, 0.6447], ["O", 0.1747, 0.3959, 0.2546], ["O", 0.999, 0.2275, 0.8077], ["Al", 0.7564, 0.5821, 0.817], ["Ga", 0.1428, 0.7839, 0.0997], ["O", 0.2354, 0.2989, 0.9843], ["Al", 0.8722, 0.7926, 0.4605], ["Ga", 0.9071, 0.3499, 0.9039], ["O", 0.3752, 0.0169, 0.626], ["Ga", 0.658, 0.5936, 0.3034], ["O", 0.9875, 0.691, 0.5064], ["O", 0.8806, 0.4594, 0.0252], ["O", 0.7632, 0.7938, 0.5748], ["O", 0.5685, 0.2034, 0.2399], ["O", 0.8724, 0.8231, 0.3035], ["Ga", 0.2249, 0.0466, 0.0102], ["O", 0.2197, 0.6717, 0.1975], ["O", 0.5443, 0.7035, 0.279], ["Ga", 0.5145, 0.8706, 0.3108], ["O", 0.3584, 0.8011, 0.2966], ["O", 0.0169, 0.4492, 0.5853], ["Ga", 0.0239, 0.2873, 0.6449], ["O", 0.8457, 0.59, 0.6806], ["O", 0.979, 0.2839, 0.1737], ["O", 0.554, 0.1984, 0.9506], ["O", 0.4682, 0.657, 0.5462], ["O", 0.7068, 0.4393, 0.5504], ["Al", 0.0218, 0.9949, 0.6009], ["Ga", 0.4717, 0.6122, 0.6972], ["O", 0.5627, 0.1413, 0.4775], ["O", 0.571, 0.5022, 0.1167], ["Ga", 0.9926, 0.9694, 0.3123], ["Al", 0.5724, 0.354, 0.1821], ["Ga", 0.3526, 0.7584, 0.9452], ["Ga", 0.3266, 0.9152, 0.5041], ["Al", 0.405, 0.277, 0.9839], ["Al", 0.3383, 0.6352, 0.4699], ["Ga", 0.5132, 0.0254, 0.0027], ["O", 0.441, 0.6505, 0.8508], ["O", 0.2145, 0.0734, 0.8474], ["O", 0.6337, 0.0097, 0.6686], ["O", 0.4778, 0.0173, 0.8393], ["O", 0.3746, 0.1152, 0.0481], ["O", 0.4661, 0.4187, 0.9184], ["Al", 0.7552, 0.9546, 0.1607], ["O", 0.2627, 0.9047, 0.0816], ["O", 0.777, 0.2161, 0.3693], ["Ga", 0.1282, 0.7297, 0.5819], ["Al", 0.7077, 0.1932, 0.998], ["O", 0.509, 0.8567, 0.0043], ["O", 0.4207, 0.3226, 0.1396], ["O", 0.8905, 0.0341, 0.1868], ["O", 0.8846, 0.6534, 0.8904], ["Al", 0.5003, 0.5584, 0.9817], ["Al", 0.738, 0.3652, 0.4166], ["O", 0.4084, 0.6541, 0.068], ["Al", 0.9595, 0.1469, 0.1006], ["Ga", 0.2016, 0.2411, 0.8341], ["O", 0.1141, 0.8935, 0.2375], ["O", 0.7476, 0.8389, 0.841], ["O", 0.2391, 0.005, 0.4025], ["O", 0.2931, 0.8565, 0.8178], ["Ga", 0.9566, 0.5355, 0.4497], ["O", 0.2179, 0.5673, 0.5433], ["Ga", 0.1897, 0.1639, 0.4309], ["O", 0.489, 0.9026, 0.4698], ["Ga", 0.7273, 0.3474, 0.681], ["Al", 0.8711, 0.141, 0.7644], ["O", 0.6619, 0.9586, 0.2889], ["Ga", 0.6475, 0.1162, 0.3477], ["Ga", 0.9, 0.6906, 0.2168], ["O", 0.357, 0.5376, 0.3391], ["O", 0.0199, 0.4617, 0.8464], ["Ga", 0.9975, 0.5531, 0.7163], ["O", 0.7748, 0.6266, 0.4289], ["Al", 0.2728, 0.9269, 0.2537], ["Al", 0.2461, 0.4284, 0.6049], ["O", 0.7713, 0.6011, 0.1875], ["Al", 0.7275, 0.6133, 0.5804], ["O", 0.3889, 0.4627, 0.6697], ["Al", 0.3824, 0.6623, 0.2229], ["O", 0.6355, 0.6019, 0.7092], ["O", 0.1082, 0.4859, 0.0648], ["O", 0.3039, 0.2201, 0.3155], ["O", 0.8934, 0.0044, 0.6951], ["Ga", 0.7316, 0.4887, 0.0724], ["O", 0.9566, 0.9333, 0.4717], ["O", 0.0003, 0.5877, 0.2995], ["Ga", 0.6477, 0.7865, 0.9641], ["O", 0.1096, 0.1298, 0.0805], ["O", 0.115, 0.8852, 0.6598], ["O", 0.1738, 0.3355, 0.7062], ["O", 0.6347, 0.4281, 0.3185], ["Ga", 0.9345, 0.2547, 0.3255], ["O", 0.022, 0.8858, 0.9006], ["O", 0.103, 0.6747, 0.7338], ["O", 0.673, 0.0483, 0.063], ["Al", 0.3374, 0.9997, 0.7769], ["O", 0.3689, 0.2352, 0.8199], ["O", 0.6977, 0.3229, 0.0895], ["Al", 0.2994, 0.3788, 0.3408], ["O", 0.8914, 0.3959, 0.3946], ["O", 0.5821, 0.2742, 0.7051], ["O", 0.0859, 0.1415, 0.5777], ["O", 0.6572, 0.6176, 0.9456], ["Ga", 0.7553, 0.9047, 0.6923], ["O", 0.2598, 0.772, 0.4996], ["Ga", 0.1326, 0.324, 0.1091], ["Ga", 0.1283, 0.5451, 0.213], ["O", 0.7687, 0.4164, 0.8242], ["O", 0.1851, 0.7217, 0.9511], ["O", 0.4183, 0.9996, 0.2422], ["O", 0.2453, 0.3322, 0.4826]]}, "structure_after_r2scan": {"lattice_angstrom": [[11.13, -0.067, -0.029], [-0.067, 10.975, -0.069], [-0.029, -0.069, 11.762]], "sites_fractional": [["Al", 0.5304, 0.039, 0.5634], ["O", 0.9877, 0.7168, 0.0864], ["O", 0.8754, 0.2047, 0.9908], ["O", 0.7724, 0.8297, 0.0619], ["Ga", 0.5781, 0.1386, 0.7929], ["Al", 0.1294, 0.8094, 0.8214], ["O", 0.7354, 0.1465, 0.8449], ["Ga", 0.8897, 0.8121, 0.9429], ["Ga", 0.4376, 0.3643, 0.7653], ["Ga", 0.0235, 0.5776, 0.9673], ["Ga", 0.4091, 0.1501, 0.21], ["O", 0.0483, 0.1321, 0.3463], ["O", 0.8504, 0.2511, 0.6496], ["O", 0.1812, 0.3862, 0.2498], ["O", 0.9991, 0.2245, 0.8087], ["Al", 0.7564, 0.5848, 0.813], ["Ga", 0.1431, 0.7805, 0.0911], ["O", 0.2364, 0.2939, 0.9804], ["Al", 0.8589, 0.785, 0.4566], ["Ga", 0.9089, 0.3546, 0.9037], ["O", 0.3805, 0.0283, 0.6365], ["Ga", 0.6563, 0.6009, 0.3006], ["O", 0.9855, 0.6912, 0.5033], ["O", 0.8855, 0.4722, 0.0157], ["O", 0.7609, 0.793, 0.5806], ["O", 0.566, 0.1981, 0.2397], ["O", 0.8753, 0.8202, 0.3045], ["Ga", 0.2191, 0.0392, 0.008], ["O", 0.2267, 0.6741, 0.1853], ["O", 0.5416, 0.7142, 0.264], ["Ga", 0.5155, 0.8729, 0.3224], ["O", 0.3433, 0.7706, 0.3395], ["O", 0.0454, 0.4487, 0.5992], ["Ga", 0.0242, 0.2824, 0.6508], ["O", 0.8429, 0.5855, 0.6773], ["O", 0.977, 0.2872, 0.1771], ["O", 0.5529, 0.2007, 0.9534], ["O", 0.4667, 0.6467, 0.5401], ["O", 0.7067, 0.4425, 0.5453], ["Al", 0.0074, 0.0002, 0.5961], ["Ga", 0.4637, 0.6197, 0.6925], ["O", 0.5754, 0.1536, 0.4783], ["O", 0.5715, 0.5047, 0.1129], ["Ga", 0.9884, 0.9647, 0.3125], ["Al", 0.5735, 0.3538, 0.1817], ["Ga", 0.3542, 0.7651, 0.9447], ["Ga", 0.3311, 0.9137, 0.53], ["Al", 0.4049, 0.2773, 0.9836], ["Al", 0.3372, 0.6462, 0.4519], ["Ga", 0.5145, 0.0261, 0.9991], ["O", 0.4436, 0.6577, 0.8476], ["O", 0.2092, 0.0683, 0.8527], ["O", 0.6318, 0.0188, 0.6727], ["O", 0.4804, 0.0107, 0.8425], ["O", 0.3734, 0.1047, 0.053], ["O", 0.4582, 0.42, 0.9143], ["Al", 0.7499, 0.9536, 0.1594], ["O", 0.2631, 0.8849, 0.0463], ["O", 0.7864, 0.2272, 0.3665], ["Ga", 0.1121, 0.7542, 0.5866], ["Al", 0.7105, 0.195, 0.998], ["O", 0.5074, 0.8555, 0.0042], ["O", 0.4207, 0.3177, 0.1353], ["O", 0.8892, 0.0313, 0.1876], ["O", 0.8941, 0.6576, 0.8784], ["Al", 0.5011, 0.5592, 0.9784], ["Al", 0.7535, 0.3812, 0.4143], ["O", 0.4055, 0.6528, 0.0622], ["Al", 0.956, 0.1476, 0.1047], ["Ga", 0.1965, 0.2382, 0.8347], ["O", 0.1205, 0.8959, 0.2361], ["O", 0.744, 0.8405, 0.8407], ["O", 0.2339, 0.9922, 0.4277], ["O", 0.2877, 0.8517, 0.8153], ["Ga", 0.0279, 0.5338, 0.4509], ["O", 0.2027, 0.5543, 0.4908], ["Ga", 0.1892, 0.1607, 0.4354], ["O", 0.4911, 0.9122, 0.4755], ["Ga", 0.7223, 0.355, 0.6768], ["Al", 0.8651, 0.1433, 0.7652], ["O", 0.6618, 0.9615, 0.2885], ["Ga", 0.6531, 0.1252, 0.349], ["Ga", 0.9111, 0.6851, 0.2203], ["O", 0.3679, 0.5291, 0.3273], ["O", 0.0298, 0.4604, 0.8434], ["Ga", 0.9943, 0.5552, 0.7216], ["O", 0.7519, 0.6452, 0.4278], ["Al", 0.2645, 0.9069, 0.2979], ["Al", 0.2241, 0.4293, 0.5962], ["O", 0.7757, 0.5993, 0.1925], ["Al", 0.7214, 0.6153, 0.5785], ["O", 0.364, 0.4734, 0.6729], ["Al", 0.3871, 0.6544, 0.2164], ["O", 0.6309, 0.6012, 0.7075], ["O", 0.1108, 0.4784, 0.0644], ["O", 0.3131, 0.2093, 0.3218], ["O", 0.8856, 0.0059, 0.6935], ["Ga", 0.7369, 0.4925, 0.0723], ["O", 0.9492, 0.932, 0.4701], ["O", 0.0207, 0.5916, 0.2998], ["Ga", 0.6455, 0.7868, 0.9588], ["O", 0.1102, 0.1288, 0.0853], ["O", 0.1049, 0.901, 0.665], ["O", 0.1844, 0.3166, 0.7005], ["O", 0.6422, 0.4305, 0.3148], ["Ga", 0.9471, 0.262, 0.3265], ["O", 0.0225, 0.8947, 0.904], ["O", 0.1052, 0.6779, 0.7243], ["O", 0.6726, 0.0497, 0.0641], ["Al", 0.3364, 0.0028, 0.7817], ["O", 0.3702, 0.226, 0.8211], ["O", 0.7018, 0.3228, 0.093], ["Al", 0.3024, 0.3732, 0.3424], ["O", 0.9172, 0.406, 0.4078], ["O", 0.5727, 0.2835, 0.7077], ["O", 0.0745, 0.1439, 0.5688], ["O", 0.6602, 0.6151, 0.9421], ["Ga", 0.7478, 0.9037, 0.696], ["O", 0.2674, 0.7655, 0.5444], ["Ga", 0.1372, 0.3147, 0.1067], ["Ga", 0.1378, 0.5392, 0.2055], ["O", 0.7699, 0.4163, 0.8206], ["O", 0.1582, 0.6989, 0.9412], ["O", 0.4015, 0.9763, 0.2498], ["O", 0.2388, 0.3251, 0.4782]]}, "run_times": ["r²SCAN and HSE06 on the channel's crystal in our DFT code (8 atoms): 9 s on 16 vCPUs (AMD EPYC).", "melt, quench and vibrations of the glass with PET-MAD, 6 runs (125 atoms): 1,431 to 3,516 s each on 4 vCPUs (AMD EPYC, Intel Xeon).", "r²SCAN relaxation of the glass in our DFT code, 6 runs (125 atoms): 185 to 654 s each on 16 vCPUs (AMD EPYC, Intel Xeon).", "levels of the glass in our DFT code, once with HSE06 and twice with dielectric-dependent PBE0, 6 runs (125 atoms): 289 to 630 s each on 16 vCPUs (AMD EPYC, Intel Xeon).", "melt and quench of the insulator on the channel with PET-MAD, 10 runs (250 atoms): 720 to 1,575 s each on 16 vCPUs (AMD EPYC, Intel Xeon).", "r²SCAN relaxation of the stack in our DFT code, 10 runs (250 atoms): 101 to 225 s each on 16 vCPUs (AMD EPYC, Intel Xeon)."]}